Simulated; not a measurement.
{"formula": "Li2BaGeTe3S", "space_group": "Cm", "property": "spin–orbit splittings at the band edges", "method": {"name": "r²SCAN with spin–orbit coupling", "program": "dft", "known_error": "In our tests on 11 semiconductors with no atom heavier than tellurium, r²SCAN's split-off energies were typically 5% under the measured ones (in Carrier and Wei, arXiv:cond-mat/0403409), while its gaps are usually too narrow, and its spin splittings have had only one test against measurement (Sakano et al., arXiv:1205.3005)."}, "notes": ["The bands, and so the gap, were made self-consistent with spin–orbit coupling, with no atom moved.", "Coordinates of k are in the reciprocal axes of the conventional cell.", "The remaining notes are on the crystal's structure and ground state.", "Without spin–orbit coupling, a narrow gap in r²SCAN+rVV10 of a compound of Sb, Te, Hg or Tl can be too wide as well as too narrow."], "values": {"r²SCAN_gap_without_the_coupling_eV": 0.78, "r²SCAN_gap_with_the_coupling_eV": 0.79, "valence_top_at": "near k = (0.96, 0, −0.46)", "conduction_bottom_at": "near k = (1, 0.02, −0.5)", "valence_spin_splitting_meV": 14, "valence_spin_splitting_coefficient_α_eV_Å": 0.19, "conduction_spin_splitting_meV": 5, "conduction_spin_splitting_coefficient_α_eV_Å": 0.19}, "structure": {"cell": {"a": 8.782, "b": 10.533, "c": 6.623, "beta": 129.85}, "sites": [["Li", "4b", 0, 0.2271, 0], ["Ba", "2a", 0.4637, 0, 0.489], ["Ge", "2a", 0.9893, 0, 0.5467], ["Te", "2a", 0.6231, 0, 0.1242], ["Te", "4b", 0.1442, 0.2003, 0.5183], ["S", "2a", 0.0156, 0, 0.9044]], "relaxed_in": "r²SCAN+rVV10", "starting_structure": "a calculated one from the Open Quantum Materials Database"}, "ground_state": {"method": "r²SCAN+rVV10", "program": "dft", "energy_above_hull_meV_per_atom": 38, "magnetic_order": "none"}, "notes_on_the_results": {"notes": ["Without the coupling, neither edge is a threefold level that lies clear of the other bands, so no split-off energy is given.", "Spins at the valence edge: the band's two branches lie 14 meV apart. The edge lies 0.040 Å⁻¹ from the zone-boundary point k = (1, 0, −0.5), where time reversal makes them meet, and 3.2 meV higher than the band there. Near that point they part by 2αk, with a linear coefficient α of 0.19 eV Å across [1 0 1] and next to nothing along it. The spins turn the opposite way to k as k goes round the point, in Dresselhaus's pattern. Their component along any one axis makes up at most 52% of their squared length, with each direction of k weighted by its splitting squared. Rashba's pattern makes up 7% of the spins' squared length, with the same weights.", "Spins at the conduction edge: the band's two branches lie 4.7 meV apart. The edge lies 0.012 Å⁻¹ from the zone-boundary point k = (1, 0, −0.5), where time reversal makes them meet, and under 1 meV lower than the band there. Near that point they part by 2αk, with a linear coefficient α of 0.19 eV Å along [0 1 0], 0.15 along [2 0 1], and next to nothing at right angles to both. The spins circle round the point at right angles to k, in Rashba's pattern. Their component along any one axis makes up at most 63% of their squared length, with each direction of k weighted by its splitting squared. Rashba's pattern makes up 98% of the spins' squared length, with the same weights."]}, "run_times": {"this_property": ["r²SCAN single point, 2 runs (8 atoms): 15 s (48 k-points) and 31 s (168 k-points) on 4 vCPUs (Intel Xeon).", "r²SCAN single point with band energies (8 atoms, 105 k-points, bands at 157 k-points): 21 s on 16 vCPUs (Intel Xeon).", "r²SCAN single point with band energies (8 atoms, 105 k-points, bands at 5 k-points): 21 s on 4 vCPUs (Intel Xeon).", "r²SCAN+SOC single point with band energies (8 atoms, 60 k-points, with a search for the band edges over many further k-points): 63 s on 16 vCPUs (Intel Xeon).", "Together these used 27 vCPU-minutes."]}}